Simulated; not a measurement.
{"series": "infrared bands: recombinative desorption, as the face changes (reaction: Cl* + H* → HCl(g); crystal: Si; cover of the other sites: none; site's atoms: Si and Ge)", "what_changes": "the face", "about": "These values are gathered from the members' own records, and the series may have further members that aren't given here. A pair of members is compared in the methods that have both. The methods disagree on it if two put it in opposite orders, each by more than any stated margin, and it's otherwise too close to tell if one is within that margin. Signs are counted likewise. A percentage is null where the mean size is within the margin. Agreement between methods doesn't show that they're right.", "quantities": [{"quantity": "the harmonic wavenumber of the mean A–H stretch of AH, before the step, in cm⁻¹", "methods_and_checks": ["Plane-wave PAW DFT on slabs in VASP 6.6.1, with each method's force constants at its own minimum, for the atoms around the named group alone. In the quantity's name, M stands for an added group's central atom, A for one of the face's own atoms other than C, N, O or a chalcogen, and Hal for a halogen. A mean is over r²SCAN+rVV10's modes of that motion, by our code's assignment, whatever their phase or intensity, so neither it nor a highest mode need be where a member's band peaks. The other methods' modes are matched to those. Anharmonicity, which these values lack, lowers a stretch of H by about 4%, or more if it's hydrogen-bonded. Against 31 measured bands of groups on semiconductors, r²SCAN+rVV10's wavenumbers (with anharmonicity for stretches of H, and otherwise harmonic) are a median 0.6% off, or 12 cm⁻¹, with 12 too high. 30 are within 6%, and the worst is 7% off. Of 23 differences of 20 cm⁻¹ or more between like bands, 23 have the right sign, and their median error is 30%. That passed our marks, which were a median of 2.5%, nine in ten within 6%, four signs in five, and differences to 50%."], "members": [{"member": "(001)-2×1, at the two atoms of one dimer (Si–Cl and Ge–H)", "note": "Here it's the mean Ge–H stretch of GeH on three Si.", "r²SCAN+rVV10": 2083.0, "rev-vdW-DF2": 1987.0, "PBEsol": 2015.0}, {"member": "(111)-2×2 with adatoms, at an adatom and the nearest rest atom (Si–Cl and Ge–H)", "note": "Here it's the mean Ge–H stretch of GeH on three Si.", "r²SCAN+rVV10": 2072.0, "rev-vdW-DF2": 1984.0, "PBEsol": 2015.0}], "agreement": {"margin": 10.0, "all methods": {"on_each_member's_sign": {"agree": 2, "disagree": 0}, "on_each_pair's_order": {"agree": 0, "disagree": 0, "too_close_to_tell": 1}}, "rev-vdW-DF2 against r²SCAN+rVV10": {"on_each_member's_sign": {"agree": 2, "disagree": 0}, "on_each_pair's_order": {"agree": 0, "disagree": 0, "too_close_to_tell": 1}, "mean_difference": -92.0, "mean_absolute_difference_as_percent_of_the_mean_size": 4.4, "mean_absolute_difference_in_changes_between_members_as_percent_of_their_mean_size": 72.7}, "PBEsol against r²SCAN+rVV10": {"on_each_member's_sign": {"agree": 2, "disagree": 0}, "on_each_pair's_order": {"agree": 0, "disagree": 0, "too_close_to_tell": 1}, "mean_difference": -62.5, "mean_absolute_difference_as_percent_of_the_mean_size": 3.0, "mean_absolute_difference_in_changes_between_members_as_percent_of_their_mean_size": 100.0}}}]}